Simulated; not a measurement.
{"formula": "C10H12BrNO4", "space_group": "P-1", "property": "spin–orbit splittings at the band edges", "method": {"name": "r²SCAN with spin–orbit coupling", "program": "dft", "known_error": "In our tests on 11 semiconductors with no atom heavier than tellurium, r²SCAN's split-off energies were typically 5% under the measured ones (in Carrier and Wei, arXiv:cond-mat/0403409), while its gaps are usually too narrow, and its spin splittings have had only one test against measurement (Sakano et al., arXiv:1205.3005)."}, "notes": ["The bands, and so the gap, were made self-consistent with spin–orbit coupling, with no atom moved.", "The crystal has an inversion, which with time reversal keeps every level twofold, so no band's spins are split.", "Coordinates of k are in the reciprocal axes of the conventional cell.", "The remaining notes are on the crystal's structure and ground state.", "In a crystal of molecules, the gap in r²SCAN+rVV10 was typically 35 to 45% narrower than by G₀W₀ in our tests."], "caution": "The crystal's structure or ground state is in some doubt; see the notes after the results.", "values": {"r²SCAN_gap_without_the_coupling_eV": 3.04, "r²SCAN_gap_with_the_coupling_eV": 3.04, "valence_top_at": "near k = (0.4, −0.52, 0.06)", "conduction_bottom_at": "zone-boundary point k = (0, 0, 0.5)", "valence_spin_splitting_meV": 0, "valence_spin_splitting_coefficient_α_eV_Å": 0, "conduction_spin_splitting_meV": 0, "conduction_spin_splitting_coefficient_α_eV_Å": 0}, "structure": {"cell": {"a": 6.909, "b": 9.638, "c": 10.242, "alpha": 124.69, "beta": 99.51, "gamma": 93.4}, "sites": [["C", "2i", -0.0011, 0.2923, 0.2761], ["C", "2i", 0.0591, 0.534, 0.2622], ["C", "2i", 0.1043, 0.4524, 0.3362], ["C", "2i", 0.0954, 0.5489, 0.8778], ["C", "2i", 0.1563, 0.7882, 0.8628], ["C", "2i", 0.2026, 0.7103, 0.9417], ["C", "2i", 0.3753, 0.272, 0.0529], ["C", "2i", 0.3251, 0.9764, 0.233], ["C", "2i", 0.3705, 0.8056, 0.0966], ["C", "2i", 0.4514, 0.2383, 0.7127], ["H", "2i", 0.0346, 0.2348, 0.3399], ["H", "2i", 0.1433, 0.659, 0.3127], ["H", "2i", 0.1333, 0.4877, 0.9375], ["H", "2i", 0.2458, 0.9095, 0.9065], ["H", "2i", 0.2236, 0.2151, 0.0349], ["H", "2i", 0.3155, 0.171, 0.7091], ["H", "2i", 0.2885, 0.0549, 0.1908], ["H", "2i", 0.3701, 0.3783, 0.0421], ["H", "2i", 0.4188, 0.3466, 0.7114], ["H", "2i", 0.5078, 0.1506, 0.6053], ["H", "2i", 0.4648, 0.3195, 0.1741], ["H", "2i", 0.4516, 0.0478, 0.3386], ["O", "2i", 0.3151, 0.4599, 0.5406], ["O", "2i", 0.3388, 0.6896, 0.5484], ["O", "2i", 0.4003, 0.693, 0.1402], ["O", "2i", 0.453, 0.1377, 0.9261], ["N", "2i", 0.2647, 0.5399, 0.485], ["Br", "2i", 0.0971, 0.9421, 0.308]], "relaxed_in": "r²SCAN+rVV10", "starting_structure": "a measured one from the Crystallography Open Database"}, "ground_state": {"method": "r²SCAN+rVV10", "program": "dft", "energy_above_hull_meV_per_atom": 389, "magnetic_order": "none"}, "notes_on_the_results": {"notes": ["Without the coupling, neither edge is a threefold level that lies clear of the other bands, so no split-off energy is given.", "The remaining notes are on the crystal's structure and ground state.", "The crystal's relaxation moved far from the starting structure.", "Its volume ends 10% smaller than in the measured structure from which it began. The calculation leaves out thermal and zero-point expansion."]}, "run_times": {"this_property": ["r²SCAN single point, 2 runs (56 atoms): 8 s (24 k-points) and 16 s (80 k-points) on 16 vCPUs (AMD EPYC).", "r²SCAN single point with band energies, 3 runs (56 atoms, 24 k-points): from 10 s (bands at 15 k-points) to 17 s (bands at 77 k-points) on 16 vCPUs (AMD EPYC), summing to 41 s.", "r²SCAN+SOC single point with band energies (56 atoms, 24 k-points, with a search for the band edges over many further k-points): 24 s on 16 vCPUs (AMD EPYC).", "Together these used 24 vCPU-minutes."]}}